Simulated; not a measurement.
{"formula": "C12H10MgO5S", "space_group": "C2/c", "property": "doping limits", "method": {"name": "r²SCAN+rVV10 supercells of the charged native defects, at one k-point, corrected for their size, and set against HSE06's band edges", "program": "VASP 6.6.1, with our DFT code for the band edges and the permittivity, and pydefect 0.10.1 for the correction", "known_error": "Where two crystals' limits differed by 0.75 eV or more, the one with the lower value had reached the higher measured carrier density in 26 of 26 p-type pairs, mostly against three oxides, and 36 of 47 n-type ones, and in wide gaps the limits can be too hopeful by 0.7 eV or more."}, "notes": ["A limit is the Fermi level at which the first of these native defects costs nothing, and says nothing of whether a dopant dissolves or is shallow.", "The remaining notes are on the crystal's structure and ground state.", "The gap in r²SCAN+rVV10 is typically 20 to 30% too narrow, by our tests."], "values": {"host_band_gap_eV": 4.18, "p_type_limit_above_valence_band_eV": null, "n_type_limit_below_conduction_band_eV": null, "growth_for_these_limits": "the only one that competing phases leave"}, "structure": {"cell": {"a": 12.557, "b": 18.567, "c": 5.943, "beta": 113.77}, "sites": [["Mg", "4e", 0, 0.0246, 0.25], ["H", "8f", 0.0173, 0.1642, 0.1398], ["H", "8f", 0.0685, 0.3651, 0.4327], ["H", "8f", 0.1364, 0.1075, 0.7157], ["H", "8f", 0.1946, 0.3123, 0.1996], ["H", "8f", 0.2361, 0.4464, 0.5176], ["C", "8f", 0.1206, 0.335, 0.8118], ["C", "8f", 0.1325, 0.3721, 0.6192], ["C", "8f", 0.1893, 0.0739, 0.0919], ["C", "8f", 0.2024, 0.1124, 0.9011], ["C", "8f", 0.2033, 0.3427, 0.0522], ["C", "8f", 0.2264, 0.4174, 0.6665], ["O", "4e", 0, 0.1319, 0.25], ["O", "8f", 0.0213, 0.2396, 0.9747], ["O", "8f", 0.0985, 0.0308, 0.0469], ["S", "4e", 0, 0.721, 0.25]], "relaxed_in": "r²SCAN+rVV10", "starting_structure": "a measured one from the Crystallography Open Database"}, "ground_state": {"method": "r²SCAN+rVV10", "program": "our DFT code", "energy_above_hull_meV_per_atom": 212, "magnetic_order": "none"}, "notes_on_the_results": {"notes": ["The limits are from vacancies of Mg, H, C, O and S; the vacancies of whole H₂O and C₁₂H₈SO₄ groups; interstitial Mg, H, C, O and S; the antisites Mg on H, Mg on C, Mg on O, Mg on S, H on Mg, H on C, H on O, H on S, C on Mg, C on H, C on O, C on S, O on Mg, O on H, O on C, O on S, S on Mg, S on H, S on C and S on O. Of the sites of H and C, only three each were calculated. Net charges are in brackets, with any spin. The elements' usual charges are no guide here, so each is taken with its electrons paired at growing charges of both signs, up to one that is too great for it, and beyond 4 only as far as its ions' full charges lead. One that involves only Mg keeps its usual charge, though. Unpaired electrons are tried where one of those states has a level for them. A listed state needn't be the defect's stable one anywhere in the gap, and at a high charge may include carriers that the host traps beside it. A defect that rebuilds its bonds in a way that wasn't calculated may cost less, which would make a limit too hopeful. No group was calculated as an interstitial. The supercell has 116 atoms, and its images lie 11.4 Å apart. There, at one mean-value k-point, away from Γ, VASP relaxed 519 defect structures with PBEsol, and then, with r²SCAN+rVV10, each defect's best at each charge that it held. A relaxation stops, often at its first step in the second functional, once it is predicted to gain under 4 meV more in the first or 8 meV in the second, and that gain is counted. One that runs out of steps may have up to 50 meV left. The size correction (after Kumagai and Oba) uses a static permittivity of 3.4 to 4.6 by axis.", "Aligned by the mean electrostatic potential, HSE06's valence-band top lies 0.39 eV below r²SCAN+rVV10's, and its conduction-band bottom 0.34 eV above r²SCAN+rVV10's, whose gap is 3.45 eV with the supercell's settings. The chemical potentials are bounded by the crystal's competing phases, calculated in our DFT code with r²SCAN+rVV10 at 0 K, and by H₂ and O₂ at 1000 K and 1 bar, with free energies from CODATA and the NIST-JANAF tables. Any lower form of its own formula is ignored. These energies put the crystal 212 meV per atom above its competing phases of other formulas, so it is taken as level with them, which narrows the chemical potentials' range or fixes them. No growth is in equilibrium with so unstable a crystal. Its own atoms' chemical potentials are on average 0.21 eV higher than those that are used, and one element's may be many times that, which could shift a limit either way. By that average the C₁₂H₈SO₄ vacancy, which sets the p-type limit, would cost 5.3 eV more. So that limit doesn't count as a value, by any hybrid's band edges.", "p-type limit, only for information: 2.09 eV, counted from the valence-band top into the gap. With the Fermi level there, the C₁₂H₈SO₄ vacancy (2+) costs nothing. This is with chemical potentials, counted from the elements at 0 K, of −3.78 eV for Mg, −0.32 eV for H, 0.00 eV for C, −2.56 eV for O and 0.00 eV for S, in equilibrium with elemental C, elemental S, solid CH₄ from the Materials Project, solid H₂O from the Materials Project and solid Mg(OH)₂ from the Materials Project. By these energies the crystal can't form from H₂ and O₂ at 1000 K and 1 bar (−0.71 eV for H and −1.10 eV for O).", "In that growth, with the Fermi level at the valence-band top, the formation energies, in the order in which the donors would pin it, are −4.17 eV for the C₁₂H₈SO₄ vacancy (2+), −0.08 eV for H on O (+), 0.10 eV for interstitial H (+), 0.42 eV for S on C (2+), 0.25 eV for H on S (+, spin 1), 0.75 eV for C on S (+, spin 1/2), 1.53 eV for interstitial S (2+), 1.08 eV for S on H (+), 2.48 eV for Mg on O (2+), 1.26 eV for S on C (+, spin 1/2), 1.33 eV for interstitial S (+, spin 1/2), 2.78 eV for O on C (2+), 3.01 eV for the C vacancy (2+), 3.21 eV for interstitial Mg (2+), 1.63 eV for O on H (+), 1.76 eV for H on C (+), 3.69 eV for Mg on C (2+), 2.14 eV for the C vacancy (+, spin 1/2), 2.41 eV for Mg on H (+), 2.63 eV for O on C (+, spin 1/2), 5.25 eV for C on O (2+), 2.86 eV for the H vacancy (+), 3.32 eV for H on Mg (+), 3.55 eV for interstitial Mg (+, spin 1/2), 3.74 eV for C on H (+), 3.86 eV for Mg on C (+, spin 1/2), 4.21 eV for C on O (+, spin 1/2) and 9.31 eV for O on Mg (+, spin 1/2). Where a defect costs more at a greater charge, by these energies it never takes that charge with the Fermi level in the gap. For a lower form of the H vacancy (+), the S vacancy (2+), a lower form of interstitial Mg (2+), interstitial C (2+), a lower form of Mg on H (+), a lower form of Mg on C (2+), a lower form of Mg on O (2+), Mg on O (+), Mg on S (2+), a lower form of H on C (+), C on Mg (2+), a lower form of C on H (+), a lower form of C on O (2+), a lower form of O on C (2+), S on Mg (2+) and a lower form of S on H (+) there is only a rough estimate from PBEsol, by which each would pin the Fermi level later. Around the C₁₂H₈SO₄ vacancy (2+), one H atom nearby moves 1.0 Å.", "n-type limit: not settled, since the atoms didn't settle around one form of H on C (−), one form of H on S (−) and one form of S on H (−), which might pin first. The structures that did settle put it at 1.14 eV or more, counted from the conduction-band bottom into the gap. With the Fermi level at that value, H on S (−) costs nothing. This is in the same growth.", "In that growth, with the Fermi level at the conduction-band bottom, the formation energies, in the order in which the acceptors would pin it, are −1.14 eV for H on S (−), −0.72 eV for O on H (−), −0.65 eV for S on H (−), −1.10 eV for C on S (2−), −0.80 eV for the Mg vacancy (2−), −0.36 eV for H on Mg (−), −0.23 eV for the H vacancy (−), −0.08 eV for the C vacancy (2−), −0.04 eV for H on O (−), −0.04 eV for the C vacancy (−, spin 1/2), 0.09 eV for interstitial H (−), 0.63 eV for interstitial S (2−), 0.49 eV for interstitial S (−, spin 1/2), 0.52 eV for H on C (−), 2.19 eV for O on C (2−), 1.28 eV for O on C (−, spin 1/2), 1.62 eV for C on S (−, spin 1/2), 1.75 eV for the Mg vacancy (−, spin 1/2), 3.59 eV for interstitial C (2−), 5.46 eV for C on H (3−), 1.84 eV for C on H (−), 3.69 eV for C on H (2−, spin 1/2), 3.79 eV for C on O (2−), 4.21 eV for O on S (2−, spin 1), 4.29 eV for O on Mg (2−), 7.37 eV for Mg on H (3−), 5.48 eV for Mg on H (2−, spin 1/2), 5.52 eV for Mg on C (2−), 2.84 eV for interstitial C (−, spin 1/2), 3.05 eV for C on O (−, spin 1/2), 3.34 eV for Mg on H (−), 5.75 eV for Mg on C (−, spin 1/2) and 5.92 eV for O on Mg (−, spin 1/2). Where a defect costs more at a greater charge, by these energies it never takes that charge with the Fermi level in the gap. For the S vacancy (2−), a lower form of interstitial C (2−), interstitial O (2−), Mg on O (2−), Mg on S (2−), Mg on S (4−), H on C (3−), H on S (3−), C on Mg (2−), a lower form of C on H (3−), a lower form of C on O (2−), a lower form of O on Mg (2−), O on Mg (4−), a lower form of O on C (2−), O on S (4−), S on Mg (2−), S on C (2−) and S on O (2−) there is only a rough estimate from PBEsol, by which each would pin the Fermi level later. H on S (−) has 2 O at 1.17 to 1.23 Å, where S had 2 O at 1.45 Å and 2 C at 1.75 Å (of which 2 C are now 2.07 to 2.12 Å away), and lies 0.5 Å off the site, and 2 O atoms have moved 1.0 Å off their sites.", "HSE06 often falls short in a gap this wide. DD-RSH-CAM, a hybrid whose exact exchange follows the crystal's screening in r²SCAN, puts the band edges 6.0 eV apart, by our DFT code and without spin–orbit coupling. In oxides that is often 0.5 eV or more too wide. With its edges in place of HSE06's, the same defects would give a p-type limit of 3.06 eV. In our tests on four oxides and nitrides, published n-type limits lay within about 0.2 eV of DD-RSH-CAM's, and three p-type ones between the two hybrids'.", "The H vacancy (3+), the H vacancy (2+), the C vacancy (4+), the C vacancy (3+), the O vacancy (2+), the O vacancy (+), the S vacancy (4+), the S vacancy (3+), the H₂O vacancy (2+), the H₂O vacancy (+), the C₁₂H₈SO₄ vacancy (4+), interstitial H (3+), interstitial H (2+), interstitial C (4+), interstitial C (3+), interstitial O (2+), interstitial O (+), interstitial S (4+), interstitial S (3+), Mg on H (3+), Mg on H (2+), Mg on C (4+), Mg on C (3+), Mg on O (4+), Mg on O (3+), Mg on S (4+), Mg on S (3+), H on Mg (3+), H on Mg (2+), H on C (3+), H on C (2+), H on O (3+), H on O (2+), H on S (3+), H on S (2+), C on Mg (4+), C on H (3+), C on H (2+), C on O (4+), C on O (3+), C on S (2+), O on Mg (2+), O on H (3+), O on H (2+), O on C (4+), O on C (3+), O on S (2+), O on S (+), S on Mg (4+), S on H (3+), S on H (2+), S on C (4+), S on C (3+), S on O (2+) and S on O (+) are left out, since each doesn't hold that charge here, and takes electrons from the valence band or from distant atoms. The H vacancy (3−), the H vacancy (2−), the C vacancy (4−), the C vacancy (3−), the O vacancy (2−), the O vacancy (−), the S vacancy (4−), the S vacancy (3−), the H₂O vacancy (2−), the H₂O vacancy (−), the C₁₂H₈SO₄ vacancy (2−), the C₁₂H₈SO₄ vacancy (−), interstitial H (3−), interstitial H (2−), interstitial C (4−), interstitial C (3−), interstitial O (4−), interstitial O (3−), interstitial S (4−), interstitial S (3−), Mg on H (4−), Mg on C (4−), Mg on C (3−), Mg on O (4−), Mg on O (3−), H on Mg (3−), H on Mg (2−), H on O (3−), H on O (2−), H on S (5−), H on S (4−), C on Mg (4−), C on O (4−), C on O (3−), C on S (4−), C on S (3−), O on H (3−), O on H (2−), O on C (4−), O on C (3−), O on S (6−), O on S (5−), S on Mg (4−), S on H (3−), S on H (2−), S on C (4−), S on C (3−), S on O (4−) and S on O (3−) are left out, since each doesn't hold that charge here, and gives electrons to the conduction band or to distant atoms. C on Mg (3−) is left out, since it gave no energy, so a limit may in truth lie deeper in the gap. Whether a defect holds a charge was tested only in PBEsol or r²SCAN, so a state that is left out might be held with the Fermi level between r²SCAN's band edge and HSE06's. One of the runs for each of interstitial C (2+), interstitial O (2+), Mg on C (2+), Mg on S (4+), H on S (+, spin 1), S on Mg (4+), interstitial C (2−), interstitial O (2−), H on S (3−), O on S (2−, spin 1) and O on S (6−) gave no usable energy, so a cheaper form may have been missed. A hole or an electron in a wide orbital that is made of a band's own states is taken to move with that band's edge from r²SCAN to HSE06. The formation energies above include that change, which is 0.78 eV for H on Mg (+), 0.39 eV for C on S (+, spin 1/2), 0.78 eV for O on Mg (+, spin 1/2), 0.39 eV for the Mg vacancy (−, spin 1/2), 0.67 eV for Mg on H (3−) and 0.39 eV for C on S (−, spin 1/2)."]}, "run_times": {"this_property": ["Our DFT code, r²SCAN single point, 2 runs (58 atoms): 7 s (16 k-points) and 17 s (72 k-points) on 16 vCPUs (AMD EPYC).", "Our DFT code, r²SCAN single point with band energies, 3 runs (58 atoms, 16 k-points): from 14 s (bands at 25 k-points) to 50 s (bands at 64 k-points) on 16 vCPUs, summing to 91 s.", "Our DFT code, HSE06 single point with band energies (58 atoms, 10 k-points, bands at 6 k-points): 4.1 min on 16 vCPUs (AMD EPYC).", "Our DFT code, r²SCAN single point with band energies (58 atoms, 45 k-points, bands at 4 k-points): 13 s on 16 vCPUs (AMD EPYC).", "Our DFT code, r²SCAN DFPT Γ-point phonons, permittivity and Born charges with their ground state (58 atoms, 16 k-points, further k-points of its own for the field's response): 2.2 min on 16 vCPUs (AMD EPYC).", "pydefect, finite-size charge corrections, 568 runs: 2 to 4 s each on 4 vCPUs, summing to 23 min.", "Our DFT code, r²SCAN DFPT permittivity and Born charges with their ground state (58 atoms, 16 k-points, further k-points of its own for the field's response): 34 s on 16 vCPUs (Intel Xeon).", "Our DFT code, RPA@r²SCAN dielectric matrix at one q-point with its ground state (58 atoms, 2 k-points, 2,645 empty bands, 100 eV screening cutoff): 2.7 min on 16 vCPUs (AMD EPYC).", "Our DFT code, DD-RSH-CAM single point (58 atoms, 10 k-points): 1.9 min on 16 vCPUs (AMD EPYC).", "Our DFT code, DD-RSH-CAM's screened stand-in single point with band energies (58 atoms, 10 k-points, bands at 6 k-points): 8.7 min on 16 vCPUs (Intel Xeon).", "Its runs, timed or not, include those on the perfect crystal, and any on an element, but not those behind its hull of competing phases."]}}